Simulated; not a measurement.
{"formula": "Tb3CuSiSe7", "space_group": "P6_3", "property": "point defect", "of": {"defect": "Mg on Tb's site"}, "method": {"name": "r²SCAN supercell at one k-point, searched from several starting structures in PBEsol, corrected for its size, and set against HSE06's band edges", "program": "VASP 6.6.1, with our DFT code for the band edges and the permittivity, and pydefect 0.10.1 for the correction", "known_error": "Twenty-four acceptors' levels were 0.26 eV from measured ones on average, and mostly too deep, and localised holes were up to 0.8 eV too deep; formation energies were 0.5 eV off for Schottky and Frenkel pairs, nearly all in halides, and a like calculation of neutral oxygen vacancies was 0.8 eV off."}, "notes": ["Charges from +1 to −1 were calculated, in a supercell of 48 atoms whose images lie 10.3 Å apart. There, at one mean-value k-point, away from Γ, VASP relaxed nine defect structures with PBEsol, and then, with r²SCAN, the best at each charge that the defect held. A relaxation stops, often at its first step in the second functional, once it is predicted to gain under 4 meV more in the first or 8 meV in the second, and that gain is counted. One that runs out of steps may have up to 50 meV left. The size correction (after Kumagai and Oba) uses a static permittivity of 15.8 to 17.4 by axis.", "Aligned by the mean electrostatic potential, HSE06's valence-band top lies 0.39 eV below r²SCAN's, and its conduction-band bottom 0.12 eV above r²SCAN's, whose gap is 1.84 eV with the supercell's settings. The 4f electrons of Tb are held in the core, so any band edge, level or trapping that they would bring is left out. Unless it is said below, a deep level stays put while those edges move, so its depth changes by that edge's shift.", "Only the nearest neighbours are listed, so longer bonds may be left out.", "The remaining notes are on the crystal's structure and ground state.", "Tb is calculated as trivalent, with its 4f electrons held in the core, so their moment and levels are left out. Its PAW file is pslibrary's, regenerated with an added f projector that was set by agreement with VASP.", "r²SCAN puts Cu's and Ag's filled d levels too high, so such a compound's gap is typically 0.6 to 1.1 eV too narrow, and can close."], "caution": "Some of these results are doubtful; see the notes after them.", "values": {"host_band_gap_eV": 2.35, "stable_charges": [0, -1], "further_charges_may_be_stable": true, "transition_levels": [{"charges": "0/-1", "above_valence_band_eV": 0.43, "below_conduction_band_eV": 1.92, "kind": "hole localised at the defect"}], "formation_energy_with_fermi_level_at_valence_band_top_eV": {"0": 1.24, "-1": 1.67}, "formation_energy_with_fermi_level_in_mid_gap_eV": 0.49, "growth_for_these_energies": {"favours_the_defect": "most", "chemical_potentials_from_elements_at_0_K_eV": {"Mg": -2.85, "Tb": -5.38}, "in_equilibrium_with": ["solid Cu₃SiSe₄ from OQMD", "solid MgSe from the Materials Project", "solid Tb₈Se₁₅ from the Materials Project", "solid Mg₂SiSe₄ from the Materials Project"]}, "unpaired_electrons_outside_4f_shells": {"0": 1, "-1": 0}}, "structure": {"cell": {"a": 10.329, "c": 6.017}, "sites": [["Tb", "6c", 0.1328, 0.3562, 0], ["Cu", "2a", 0, 0, 0.452], ["Si", "2b", "1/3", "2/3", 0.5903], ["Se", "2b", "1/3", "2/3", 0.2162], ["Se", "6c", 0.0985, 0.2595, 0.468], ["Se", "6c", 0.1017, 0.5794, 0.7425]], "relaxed_in": "r²SCAN", "starting_structure": "a calculated one from the Materials Project"}, "ground_state": {"method": "r²SCAN", "program": "our DFT code", "energy_above_hull_meV_per_atom": 0, "magnetic_order_without_4f_moments": "none"}, "notes_on_the_results": {"notes": ["At the level (0/−1) the hole is localised on a single Cu (one with 3 Se neighbours). Its energy is taken from the orbital that it empties, in the distorted cell with that orbital filled, since r²SCAN would spread it out, and moves with the valence-band top from r²SCAN to HSE06. In our tests holes that spread this far over their neighbours came out 0.2 to 0.3 eV too deep in a cell of the usual size. It isn't known whether the defect can turn positive, since no starting structure put a second hole into the first one's distortion.", "At a charge of −1, it has 5 Se at 2.74 to 2.83 Å and 1 Cu at 3.04 Å, where Tb had 8 Se at 2.87 to 3.32 Å and 1 Cu at 3.23 Å (of which 3 Se are now 3.48 to 3.63 Å away), and lies 0.6 Å off the site. At a charge of 0 the defect has the localised hole. 40% of its orbital is on one Cu, with 26% in all on two Se nearby. The Cu's 3 bonds to Se, of 2.35 Å, shorten by 0.03 Å. Farther out, one Mg at 3.04 Å moves most, by 0.86 Å.", "The following capture's numbers are only for information, and aren't settled, since the carrier is loosely trapped, and in GaN such a one's emission came out 0.8 eV too low. At a charge of 0 the defect can capture an electron from the conduction-band bottom, which frees 1.92 eV. The atoms then move, by 5.1 amu^½ Å in mass-weighted distance, and give 0.28 eV to phonons, so the emission peaks at 1.65 eV. Of that relaxation, 0.10 eV is the correction for the cell's size, mostly for the ions' polarisation beyond it. The motion and its forces are only those within the cell. By the forces that set off that motion, the phonons' mean energy is 18 meV, and so the Huang–Rhys factor is 15. That makes the band 0.17 eV wide at half its height in the cold, and 0.29 eV at 300 K. The two states' parabolas cross 2.4 eV up, which is the classical barrier to capture without light. Any error in HSE06's gap passes into these energies.", "With the Fermi level less than 0.68 eV below the conduction-band bottom its energy is below zero, so it would form until it had pushed the Fermi level back."]}, "run_times": {"this_property": ["Our DFT code, r²SCAN single point (24 atoms, 36 k-points): 37 s on 4 vCPUs (Intel Xeon).", "Our DFT code, HSE06 single point with band energies (24 atoms, 36 k-points, bands at 2 k-points): 7.5 min on 32 vCPUs (Intel Xeon).", "Our DFT code, r²SCAN single point with band energies (24 atoms, 45 k-points, bands at 4 k-points): 41 s on 4 vCPUs (Intel Xeon).", "Our DFT code, r²SCAN DFPT Γ-point phonons, permittivity and Born charges with their ground state (24 atoms, 45 k-points, 288-point k-mesh for the field's response in a reduced basis): 69 min on 16 vCPUs (AMD EPYC).", "pydefect, finite-size charge corrections, 22 runs: 2 to 4 s each on 4 vCPUs, summing to 76 s.", "Its runs, timed or not, include those on the perfect crystal, and any on an element, but not those behind its hull of competing phases."]}}